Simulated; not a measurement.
{"formula": "Sr2Ru3O8", "space_group": "C2/m", "property": "dielectric response", "method": {"name": "r²SCAN finite displacements for the vibrations and the Born charges, by forces and Berry phases, and HSE06 perturbation theory for the electronic permittivity, at 0 K, in its magnetic order and averaged over that order's domains", "program": "dft", "known_error": "In our tests of this method on magnetic insulators in which HSE06 gave a value, most of them with a U, the electronic permittivity was typically 5% from the measured one (12 crystals, whose mean errors reached 10%), and the static one typically 7% (15, many measured at room temperature, whose mean errors reached 21%), but no tested crystal had a moment on a 4d or 5d metal."}, "notes": ["Perturbation theory here doesn't take r²SCAN with spin, so the electronic permittivity is HSE06's, on the same structure.", "The indices and the reflectance, at normal incidence, hold well below the gap and above the vibrations, and the polarisability is by Clausius and Mossotti's relation. A single permittivity is a mean over directions, and the single index and the reflectance follow from the mean electronic permittivity. The principal indices are listed lowest first, and the birefringence is their spread.", "Tensors have x along a and y in the plane of a and b, and a Born tensor is that of the atom at its site's listed position, with a row for each direction of the field. An element's sites are numbered in the structure's order.", "The listed frequencies are harmonic, at Γ and transverse, with each degenerate set given once. Stability away from Γ wasn't calculated.", "The remaining notes are on the crystal's structure and ground state.", "r²SCAN can choose the wrong magnetic order, or give one to a crystal that really has none."], "caution": "Some of these results are doubtful; see the notes after them.", "structure": {"cell": {"a": 11.507, "b": 6.345, "c": 5.272, "beta": 110.9}, "sites": [["Sr", "4i", 0.2804, 0, 0.8296], ["Ru", "2a", 0, 0, 0], ["Ru", "4h", 0, 0.2569, 0.5], ["O", "4i", 0.0929, 0, 0.4059], ["O", "4i", 0.3993, 0, 0.529], ["O", "8j", 0.0982, 0.2154, 0.8869]], "relaxed_in": "r²SCAN", "starting_structure": "a calculated one, made by putting other elements into a structure from the Materials Project or the Crystallography Open Database and relaxing it with the learned potential PET-OMat"}, "values": {"static_permittivity": 12.4, "electronic_permittivity": 5.21, "ionic_permittivity": 7.15, "refractive_index": 2.28, "principal_refractive_indices": [1.867, 2.42, 2.509], "birefringence": 0.643, "reflectance_below_the_gap": 0.153, "electronic_polarisability_Å3_per_formula_unit": 25.1, "static_permittivity_tensor": [[9.45, 0, -1.43], [0, 13.5, 0], [-1.43, 0, 14.1]], "electronic_permittivity_tensor": [[3.71, 0, -0.7], [0, 6.3, 0], [-0.7, 0, 5.63]], "born_charges_e": [{"site": "Sr", "mean": 2.72, "tensor": [[3.34, 0, 0.38], [0, 2.26, 0], [0.57, 0, 2.56]]}, {"site": "Ru1", "mean": 4.62, "tensor": [[3.53, 0, -1.86], [0, 4.85, 0], [-3.09, 0, 5.49]]}, {"site": "Ru2", "mean": 4.18, "tensor": [[1.57, 0, -0.56], [0, 5.76, 0], [0.26, 0, 5.2]]}, {"site": "O1", "mean": -2.17, "tensor": [[-1.2, 0, 0.4], [0, -1.95, 0], [-0.27, 0, -3.37]]}, {"site": "O2", "mean": -2.23, "tensor": [[-1.73, 0, 0.47], [0, -3.76, 0], [0.14, 0, -1.21]]}, {"site": "O3", "mean": -2.4, "tensor": [[-1.87, -0.71, 0.12], [-0.73, -2.37, 1.06], [0.43, 0.69, -2.96]]}], "infrared_active_frequencies_cm-1": [126, 139, 158, 184, 212, 250, 300, 315, 370, 414, 433, 470, 479, 500, 521, 543, 551, 559], "permittivity_that_each_adds": [0.23, 0.13, 0.64, 0.83, 0.07, 0.01, 0.94, 0.22, 0.16, 0.16, 0.08, 1.5, 0.46, 1.17, 0.22, 0.05, 0.19, 0.09], "other_optical_frequencies_cm-1": [110, 133, 140, 146, 192, 236, 251, 265, 328, 384, 393, 423, 502, 520, 528, 547, 605, 620], "highest_polar_longitudinal_frequency_cm-1": 688}, "ground_state": {"method": "r²SCAN", "program": "dft", "energy_above_hull_meV_per_atom": 39, "magnetic_order": "antiferromagnetic"}, "notes_on_the_results": {"notes": ["Of the 7.15 that the ions add to the mean permittivity, 1.50 comes from the vibration at 470 cm⁻¹ (kinetic energy 77% O and 23% Ru), 1.17 from that at 500 cm⁻¹ (78% O and 22% Ru) and 0.94 from that at 300 cm⁻¹ (70% O and 27% Ru). The lowest vibration that adds 0.1 or more is at 126 cm⁻¹ (62% Sr and 31% Ru), and adds 0.23. The polar vibrations' mean frequency, weighted by what each adds and taken over inverse squares, is 262 cm⁻¹.", "The lowest optical vibration's kinetic energy is 59% O and 36% Ru, and the highest one's 98% O.", "Where the gap without exact exchange is narrow or closed, as it is here, HSE06's electronic permittivity can be far off.", "Whether it has a gap depends on its magnetic state, since it is a metal in at least one other that was tried.", "The structure's symmetry forbids piezoelectricity.", "For comparison, the crystal was relaxed again and calculated wholly in PBEsol, with a U of 3.5 eV on Ru. Its volume there is 1.3% smaller. That gives a mean electronic permittivity of 6.05 and a static one of 12.5, with the lowest vibration at 110 cm⁻¹. That relaxation, and any run in PBEsol with phonons or Berry phases, count in this record's times, but not in its values.", "The remaining notes are on the crystal's structure and ground state.", "Without a U, the gap in r²SCAN of a compound with moments on an open d shell can be several times too narrow.", "The ground state leaves out spin–orbit coupling, which is strong on Ru, and can change or remove the moments, and with them the order and any gap."]}, "run_times": {"this_property": ["r²SCAN finite-difference Γ-point phonons with their ground state (26 atoms, 126 k-points, spin-polarised): 1.9 h on 16 vCPUs (AMD EPYC).", "r²SCAN single point with Berry-phase polarisation, 40 runs (26 atoms, 168 k-points, spin-polarised): 3.7 to 8.1 min each on 16 vCPUs, summing to 3.9 h.", "HSE06 single point (26 atoms, 24 k-points, spin-polarised): 71 s on 16 vCPUs (AMD EPYC).", "HSE06 DFPT permittivity and Born charges with their ground state (26 atoms, 24 k-points, spin-polarised): 55 min on 32 vCPUs (AMD EPYC).", "PBEsol+U single point, 3 runs (26 atoms, spin-polarised): from 9 s (30 k-points) to 31 s (126 k-points) on 16 vCPUs (AMD EPYC), summing to 54 s.", "PBEsol+U search for the lowest filling of the orbitals (26 atoms, 12 k-points, spin-polarised, light settings): 2.6 min on 4 vCPUs (AMD EPYC).", "PBEsol+U relaxation (26 atoms, 30 k-points, spin-polarised, 6 steps): 16 s on 16 vCPUs (AMD EPYC).", "PBEsol+U single point with band energies, 2 runs (26 atoms, 126 k-points, spin-polarised): 40 s (bands at 60 k-points) and 43 s (bands at 135 k-points) on 16 vCPUs (AMD EPYC).", "PBEsol+U DFPT Γ-point phonons, permittivity and Born charges with their ground state (26 atoms, 72 k-points, 144-point k-mesh for the field's response in a reduced basis, spin-polarised): 70 min on 32 vCPUs (AMD EPYC).", "Together these used 160 vCPU-hours."]}}